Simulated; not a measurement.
{"material": "AlN with Be on 8.33% of the cation sites and O on 8.33% of the anion sites, stress-free", "wanted": "its permittivity, stiffness and piezoelectric constants", "series": ["AlN with 4 X on cation sites and 4 O on anion sites, in a cell of 48 formula units, stress-free: the element X changes", "AlN with n Be on cation sites and n O on anion sites, in a cell of 48 formula units, stress-free: the number n changes", "Wurtzites with 4 Be on cation sites and 4 O on anion sites, in a cell of 48 formula units, stress-free: the host changes"], "method": "Plane-wave PAW DFT in our DFT code, at 0 K, in a neutral periodic cell of 48 formula units, Al44Be4N44O4, with a smooth cutoff centred at 570 eV (510 in HSE06). Structures were searched with the learned potential PET-MAD, and relaxed on the forces of r²SCAN+rVV10. The cations are in one fixed quasi-random arrangement. Vacancies and guest anions are on the lowest sites that a search of the stress-free phase found. The cell's a and c are relaxed, and it keeps its hexagonal shape. Values in r²SCAN, PBEsol, LDA and HSE06 are each relaxed again in that functional, on its own lattice. Gaps are between the last filled and the first empty level on four k-points that include Γ, after a search for lower electronic states. Optical permittivities and Born charges are by perturbation theory, on k-points that our DFT code refines. The ions' harmonic response, the stiffness and the Berry phases are by finite differences on the k-point (¼, ¼, ¼), and in HSE06 on those four points.", "definitions": "Permittivities are relative and at fixed strain, stiffnesses are at fixed field, and piezoelectric constants are the proper ones. All are those of one domain, with no part from moving walls, hopping defects or a change of phase. Axis 3 is c, from a cation to the anion that it bonds along c, and the tensors are averaged about it. d33f = e33/C33 and e31f = e31 − e33·C13/C33 are a clamped film's, kt² = e33²/(e33² + ε₀·ε33·C33), and the sound speed is the longitudinal one at open circuit. The effective polar frequency is that at which one vibration with all the Born charges' strength would give the ions' part of the permittivity. The shifts are means along axis 3, for a field or a strain along it, and linearity is tested only there. Coordinations are Hoppe's effective ones.", "known_errors": ["Mean errors of r²SCAN+rVV10 against measurements at room temperature, with marks that were set beforehand: undoped wurtzites' stiffness, 5% on 15 values (mark 10%); undoped wurtzites' piezoelectric constants, 17% on 6 values (mark 20%); undoped wurtzites' static permittivity, 8% on 5 values (mark 15%); AlScN's stiffness, 5% on 14 values (mark 10%) and 8% on 6 changes with doping (mark 50%); AlScN's piezoelectric constants e, 10% on 11 values (mark 20%) and 22% on 2 changes with doping (mark 50%); AlScN's piezoelectric constants d, 13% on 7 values (mark 30%); d33 in wurtzite alloys other than AlScN, 57% on 4 values (mark 30%), which misses; their gain in d33, 37% on 6 changes with doping (mark 50%); AlN alloys' coupling, 36% on 7 values (mark 30%) and 65% on 2 changes with doping (mark 50%), which misses; AlN alloys' sound speed, 6% on 5 values (mark 7%) and 20% on 3 changes with doping (mark 50%); AlN alloys' static permittivity, 19% on 8 values (mark 20%); wurtzites' optical permittivity, 12% on 11 values (mark 10%) and 37% on 5 changes with doping (mark 50%), which misses.", "For AlN and its alloys alone, the sizes were off by these amounts: static permittivity −35 to +15% (9 values); constants e −13 to +24% (14 values); constants d −22 to +28% (9 values); coupling −4 to +94% (7 values); stiffness −16 to +14% (19 values); optical permittivity −6 to −3% (3 values).", "Most alloys' measured values are films' or resonators', and laboratories differ by up to about half, so that error may not all be the method's. Strained films, GaN's piezoelectric constants and hosts other than AlN, GaN and ZnO weren't checked against measurements.", "Against denser k-meshes, in three alloys, the semilocal permittivities, stiffnesses and e33 moved by 0.2% at most, and the shears' e by under 2%.", "In 8 polar cells VASP, along our DFT code's patterns of shifts, differed on average by 12.6% in the ions' part of ε33, 1.2% in e33 and 0.3% in C33.", "In 12 nitride alloys, the standard deviation between two or three quasi-random arrangements was 0 to 8% in e33, 1 to 12% in d33f and 0 to 5% in ε33."], "phases": {"wurtzite": {"static_permittivity_33": {"r²SCAN+rVV10": 9.16, "r²SCAN": 9.13, "PBEsol": 9.9, "LDA": 9.73, "HSE06": 9.09}, "static_permittivity_11": {"r²SCAN+rVV10": 7.87, "r²SCAN": 7.84, "PBEsol": 8.45, "LDA": 8.3, "HSE06": 7.78}, "optical_permittivity_33": {"r²SCAN+rVV10": 4.25, "r²SCAN": 4.24, "PBEsol": 4.63, "LDA": 4.54, "HSE06": 4.18}, "optical_permittivity_11": {"r²SCAN+rVV10": 4.08, "r²SCAN": 4.06, "PBEsol": 4.42, "LDA": 4.34, "HSE06": 4.02}, "e33_C_per_m2": {"r²SCAN+rVV10": 1.6, "r²SCAN": 1.54, "PBEsol": 1.71, "LDA": 1.81, "HSE06": 1.61}, "e31_C_per_m2": {"r²SCAN+rVV10": -0.38, "r²SCAN": -0.39, "PBEsol": -0.36, "LDA": -0.33, "HSE06": -0.41}, "e15_C_per_m2": {"r²SCAN+rVV10": -0.23, "r²SCAN": -0.23, "PBEsol": -0.25, "LDA": -0.25, "HSE06": -0.25}, "d33_pm_per_V": {"r²SCAN+rVV10": 5.2, "r²SCAN": 5.1, "PBEsol": 6.2, "LDA": 6.2, "HSE06": 5.4}, "d31_pm_per_V": {"r²SCAN+rVV10": -1.8, "r²SCAN": -1.8, "PBEsol": -2.1, "LDA": -2.0, "HSE06": -2.0}, "d15_pm_per_V": {"r²SCAN+rVV10": -2.0, "r²SCAN": -1.9, "PBEsol": -2.3, "LDA": -2.3, "HSE06": -2.1}, "d33f_pm_per_V": {"r²SCAN+rVV10": 4.28, "r²SCAN": 4.12, "PBEsol": 5.02, "LDA": 5.07, "HSE06": 4.34}, "e31f_C_per_m2": {"r²SCAN+rVV10": -0.8, "r²SCAN": -0.79, "PBEsol": -0.83, "LDA": -0.83, "HSE06": -0.85}, "thickness_coupling_kt2_percent": {"r²SCAN+rVV10": 7.8, "r²SCAN": 7.3, "PBEsol": 8.9, "LDA": 9.6, "HSE06": 8.0}, "C33_GPa": {"r²SCAN+rVV10": 373, "r²SCAN": 373, "PBEsol": 342, "LDA": 356, "HSE06": 370}, "C11_GPa": {"r²SCAN+rVV10": 368, "r²SCAN": 368, "PBEsol": 335, "LDA": 347, "HSE06": 367}, "C12_GPa": {"r²SCAN+rVV10": 120, "r²SCAN": 119, "PBEsol": 112, "LDA": 116, "HSE06": 121}, "C13_GPa": {"r²SCAN+rVV10": 98, "r²SCAN": 97, "PBEsol": 95, "LDA": 98, "HSE06": 101}, "C44_GPa": {"r²SCAN+rVV10": 117, "r²SCAN": 118, "PBEsol": 106, "LDA": 110, "HSE06": 118}, "sound_speed_along_c_km_per_s": {"r²SCAN+rVV10": 11.19, "r²SCAN": 11.19, "PBEsol": 10.81, "LDA": 10.95, "HSE06": 11.16}, "gap_eV": {"r²SCAN+rVV10": 4.8, "r²SCAN": 4.82, "PBEsol": 4.02, "LDA": 4.3, "HSE06": 5.55}, "lattice_constants_A": {"r²SCAN+rVV10": [3.09, 4.928], "r²SCAN": [3.095, 4.935], "PBEsol": [3.098, 4.938], "LDA": [3.073, 4.898], "HSE06": [3.093, 4.923]}, "what_explains_them_in_r²SCAN+rVV10": {"c_over_a": 1.595, "mean_u": 0.3795, "least_and_most_buckling_of_a_column_A": [0.57, 0.69], "volume_per_cation_site_A3": 20.38, "density_g_per_cm3": 3.231, "by_element": {"Al": {"coordination": 4.0, "bond_A": 1.88, "bader_charge_e": 2.5, "born_charge_11_33_e": [2.53, 2.68], "shift_against_N_pm_per_MV_per_cm": 0.2, "shift_against_N_pm_per_percent_of_strain": 0.96}, "Be": {"coordination": 3.0, "bond_A": 1.708, "bader_charge_e": 1.74, "born_charge_11_33_e": [1.74, 1.91], "shift_against_N_pm_per_MV_per_cm": 0.24, "shift_against_N_pm_per_percent_of_strain": 0.8}, "N": {"coordination": 3.9, "bond_A": 1.867, "bader_charge_e": -2.5, "born_charge_11_33_e": [-2.49, -2.64]}, "O": {"coordination": 3.0, "bond_A": 1.829, "bader_charge_e": -1.76, "born_charge_11_33_e": [-2.16, -2.43], "shift_against_N_pm_per_MV_per_cm": -0.07, "shift_against_N_pm_per_percent_of_strain": -0.38}}, "largest_shear_stress_that_the_held_shape_leaves_GPa": 1.2, "vacancies'_and_guest_anions'_sites": [{"what": "O", "bonded_sites": ["Al", "Al", "Al", "Be"], "nearest_dopant_A": 1.9}, {"what": "O", "bonded_sites": ["Al", "Al", "Al", "Be"], "nearest_dopant_A": 1.9}, {"what": "O", "bonded_sites": ["Al", "Al", "Al", "Be"], "nearest_dopant_A": 1.9}, {"what": "O", "bonded_sites": ["Al", "Al", "Be", "Be"], "nearest_dopant_A": 1.9}], "effective_polar_frequency_11_33_per_cm": [657, 614], "ions'_part_of_the_permittivity_33": {"linear": 4.91, "between fields of ±1 MV/cm": 4.91}, "with_the_ions_clamped": {"e33_C_per_m2": -0.42, "C33_GPa": 473}, "ions'_part_of_e33_C_per_m2": {"linear": 2.02, "between strains of ±0.5%": 2.02}}}}, "changes": {"from": "AlN, stress-free", "the wurtzite phase's static permittivity along c": {"r²SCAN+rVV10": 0.01, "r²SCAN": -0.04, "PBEsol": 0.11, "LDA": 0.2, "HSE06": -0.06, "methods_agree_on_the_sign": "no"}, "the wurtzite phase's e33, in C/m²": {"r²SCAN+rVV10": 0.09, "r²SCAN": 0.08, "PBEsol": 0.12, "LDA": 0.17, "HSE06": 0.08, "methods_agree_on_the_sign": "yes"}, "the wurtzite phase's d33 with its plane clamped, in pm/V": {"r²SCAN+rVV10": 0.36, "r²SCAN": 0.31, "PBEsol": 0.54, "LDA": 0.64, "HSE06": 0.32, "methods_agree_on_the_sign": "yes"}, "the wurtzite phase's thickness coupling kt², in %": {"r²SCAN+rVV10": 1.0, "r²SCAN": 0.9, "PBEsol": 1.3, "LDA": 1.7, "HSE06": 0.9, "methods_agree_on_the_sign": "yes"}, "the wurtzite phase's C33, in GPa": {"r²SCAN+rVV10": -11, "r²SCAN": -11, "PBEsol": -12, "LDA": -15, "HSE06": -11, "methods_agree_on_the_sign": "yes"}}, "r²SCAN+rVV10_structure_of_the_wurtzite_phase": {"cell_A": [[9.271, 0.0, 0.0], [0.0, 10.705, 0.0], [0.0, 0.0, 9.857]], "fractional_positions": {"Al": "0.9995 0.9997 0.9998; 0.1677 0.2517 0.9980; 0.0002 0.1671 0.2485; 0.1701 0.4203 0.2523; 0.0036 0.0003 0.4999; 0.1673 0.2567 0.4983; 0.0010 0.1671 0.7488; 0.1658 0.4178 0.7450; 0.0011 0.5008 0.9986; 0.1654 0.7507 0.9987; 0.9978 0.6681 0.2491; 0.1677 0.9187 0.2538; 0.9998 0.5021 0.4989; 0.1666 0.7507 0.4988; 0.9968 0.6680 0.7495; 0.1675 0.9187 0.7468; 0.3323 0.0014 0.9991; 0.5004 0.2528 0.9962; 0.3344 0.1707 0.2466; 0.5039 0.4220 0.2474; 0.5025 0.2552 0.5028; 0.3362 0.1673 0.7463; 0.3373 0.4989 0.9951; 0.4975 0.7504 0.9973; 0.3298 0.6651 0.2526; 0.4950 0.9197 0.2537; 0.4993 0.7457 0.4969; 0.3313 0.6674 0.7458; 0.4977 0.9166 0.7466; 0.6652 0.9998 0.9991; 0.8333 0.2509 0.9988; 0.6662 0.1670 0.2485; 0.8337 0.4185 0.2487; 0.6610 0.9993 0.4998; 0.8342 0.2498 0.4990; 0.6656 0.1680 0.7485; 0.8302 0.4172 0.7490; 0.6659 0.5023 0.0012; 0.8294 0.7491 0.0041; 0.8301 0.9138 0.2509; 0.6666 0.5018 0.5010; 0.8298 0.7505 0.4973; 0.6626 0.6631 0.7499; 0.8315 0.9161 0.7494", "Be": "0.3331 0.9675 0.5134; 0.5269 0.4044 0.7603; 0.3039 0.5163 0.5073; 0.6951 0.6523 0.2626", "N": "0.9986 0.9993 0.1922; 0.1675 0.2529 0.1913; 0.0039 0.1685 0.4401; 0.1724 0.4235 0.4440; 0.9988 0.0005 0.6913; 0.1692 0.2513 0.6878; 0.0009 0.1676 0.9409; 0.1689 0.4182 0.9361; 0.0025 0.5005 0.1906; 0.1665 0.7515 0.1912; 0.9988 0.6686 0.4405; 0.1738 0.9190 0.4447; 0.9977 0.5008 0.6906; 0.1646 0.7505 0.6908; 0.9977 0.6679 0.9415; 0.1668 0.9175 0.9396; 0.3321 0.0044 0.1914; 0.5009 0.2541 0.1907; 0.3338 0.0008 0.6830; 0.5003 0.2581 0.6906; 0.3339 0.1674 0.9390; 0.5027 0.4175 0.9328; 0.3372 0.5017 0.1879; 0.3319 0.6605 0.4424; 0.4918 0.9152 0.4430; 0.4982 0.7480 0.6890; 0.3322 0.6657 0.9376; 0.4980 0.9165 0.9403; 0.6628 0.9987 0.1916; 0.8330 0.2505 0.1908; 0.6635 0.1679 0.4406; 0.8328 0.4168 0.4408; 0.6648 0.0007 0.6911; 0.8339 0.2500 0.6904; 0.6665 0.1668 0.9405; 0.8333 0.4180 0.9412; 0.6686 0.5070 0.1939; 0.8260 0.7462 0.1951; 0.6655 0.6646 0.4337; 0.8321 0.9190 0.4421; 0.6588 0.4956 0.6910; 0.8290 0.7489 0.6899; 0.6633 0.6680 0.9415; 0.8322 0.9162 0.9421", "O": "0.3365 0.1897 0.4333; 0.5096 0.4141 0.4355; 0.4817 0.7586 0.1853; 0.3164 0.5090 0.6767"}}, "run_times": ["one phase's search with PET-MAD, and its r²SCAN+rVV10 relaxations in our DFT code, 2 runs (96 atoms): 802 to 2,186 s each on 8 vCPUs (Intel Xeon).", "r²SCAN+rVV10 relaxations and responses to fields and strains, for 1 phase, in our DFT code (96 atoms): 521 s on 16 vCPUs (AMD EPYC).", "the phases relaxed again in r²SCAN, in our DFT code, with steps from PET-MAD (96 atoms): 74 s on 8 vCPUs (Intel Xeon).", "r²SCAN relaxations and responses to fields and strains, for 1 phase, in our DFT code (96 atoms): 613 s on 16 vCPUs (Intel Xeon Platinum 8488C).", "the phases relaxed again in PBEsol, in our DFT code, with steps from PET-MAD (96 atoms): 48 s on 8 vCPUs (Intel Xeon).", "PBEsol relaxations and responses to fields and strains, for 1 phase, in our DFT code (96 atoms): 468 s on 16 vCPUs (Intel Xeon 6975P-C).", "the phases relaxed again in LDA, in our DFT code, with steps from PET-MAD (96 atoms): 34 s on 8 vCPUs (AMD EPYC).", "LDA relaxations and responses to fields and strains, for 1 phase, in our DFT code (96 atoms): 400 s on 16 vCPUs (Intel Xeon 6975P-C).", "HSE06 relaxations and responses to fields and strains, for 1 phase, in our DFT code (96 atoms): 109 s on one H100."]}